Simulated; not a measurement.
{"formula": "TlInSe2", "space_group": "I4/mcm", "property": "the elastic constants, and the bulk, shear and Young's moduli", "method": {"name": "small strains, starting from the crystal as relaxed in SCAN", "program": "VASP 6.6.1", "run_in": "SCAN", "as_run": ["VASP strained the relaxed crystal, in SCAN."], "in_general": "The cell is strained slightly along each independent direction, its atoms are relaxed, and the elastic constants are read from the stresses, in the ground state's own method and magnetic order. The moduli are Hill's means for a dense polycrystal at 0 K. They say how a perfect crystal gives at first, and nothing of when it yields or breaks. Our DFT code, VASP or ABINIT gives the forces and stresses, and our own scripts fit the constants to them. Outside our DFT code they also relax the atoms, and they correct VASP's stress for its cutoff."}, "notes": ["VASP strained the relaxed crystal, in SCAN."], "values": {"bulk_modulus_in_GPa": 29, "shear_modulus_in_GPa": 14, "Young's_modulus_in_GPa": 36}, "structure": {"cell": {"a": 8.144, "c": 6.882}, "sites": [["Tl", "4a", 0, 0, 0.25], ["In", "4b", 0, 0.5, 0.25], ["Se", "8h", 0.1716, 0.6716, 0]], "relaxed_in": "SCAN", "starting_structure": "a measured one from the Crystallography Open Database"}, "notes_on_the_results": {"notes": ["Elastic constants in GPa (atoms relaxed under strains of about 1%, x along a and y in the plane of a and b): C₁₁ = 43.4, C₁₂ = 18.0, C₁₃ = 15.8, C₃₃ = 80.2, C₄₄ = 11.6, C₆₆ = 11.1.", "A polycrystal, by Hill's mean: bulk modulus 28.7 GPa, shear modulus 13.9 GPa, Young's modulus 35.9 GPa, Poisson's ratio 0.29."]}, "run_times": {"this_calculation": ["The learned potential PET-OMat, finite-difference Hessian to precondition DFT's relaxation, 5 runs (8 atoms): 8 to 11 s each on 4 vCPUs, summing to 52 s.", "VASP, SCAN relaxation in a fixed cell for the elastic constants, 5 runs (8 atoms, 5×5×5 k-mesh): from 2.4 min (1 step) to 8.0 min (4 steps) on 16 vCPUs, summing to 26 min.", "Together these used 7.0 vCPU-hours."]}}